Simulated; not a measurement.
{"formula": "LaNiRhSi2", "space_group": "P4/nmm", "property": "band gap", "method": {"name": "HSE06, without phonons or spin–orbit coupling", "program": "dft", "known_error": "In our tests HSE06 closed several narrow gaps, of up to 0.3 eV, and an optical one of 0.75 eV. A zero can also be false where the real crystal has a lower symmetry."}, "structure": {"origin_choice": 2, "cell": {"a": 4.111, "c": 9.875}, "sites": [["La", "2c", 0.25, 0.25, 0.2624], ["Ni", "2c", 0.25, 0.25, 0.6193], ["Rh", "2a", 0.75, 0.25, 0], ["Si", "2b", 0.75, 0.25, 0.5], ["Si", "2c", 0.25, 0.25, 0.8708]], "relaxed_in": "r²SCAN", "starting_structure": "a guess, made by putting other elements into another crystal's structure, and relaxing or resizing it with learned potentials"}, "values": {"band_gap_eV": 0.0}, "ground_state": {"method": "r²SCAN", "program": "dft", "energy_above_hull_meV_per_atom": 0, "band_gap_eV": 0.0, "magnetic_order": "none"}, "run_times": {"this_property": ["HSE06 single point with band energies (10 atoms, 147 k-points, bands at 6 k-points): 2.2 min on 16 vCPUs (AMD EPYC)."]}}